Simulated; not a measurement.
{"material": "amorphous SiO₂/largely crystalline HfO₂ with an oxide layer of 75% Ba and 25% Nb", "family": "dipole layers between amorphous silica and largely crystalline hafnia", "design": {"dopant": "Nb", "codopant": "Ba", "share": 75}, "added_cations_1e14_per_cm2": {"Ba": 5.44, "Nb": 1.81}, "method": "Learned potentials made this structure. NEP89 quenched the two films, and PET-MAD relaxed them, and then, with every mass set to 25 u, melted the middle of the stack at 5000 K, held it at 3200 K for 4.5 ps, cooled it to 1400 K in 9 ps and then to 100 K, and relaxed it. r²SCAN at 500 eV (PAW, Γ point, dipole correction) then relaxed it for up to 12 steps, towards 0.12 eV/Å. Atoms tagged 0 stayed where the potentials put them, and those tagged 2 moved as one body. The undoped stacks' and crystalline oxides' values were calculated beforehand in the DFT code, with the same PAW files. A threshold shift is the vacuum step of a blank, which is the same stack with a layer of HfO₂, less this stack's.", "check_against_measurements": "This method missed its check: for six elements, differences between mean shifts were 0.32 V off, where 0.25 was allowed and predicting no change gives 0.44. That supports a large change's direction, and not its size. The other quantities are unchecked. No measured shift was compared for Ba. No measured shift was compared for Nb.", "limits": "There is no silicon channel, gate metal or fixed charge, and the layer was put at the interface by hand. The potentials have no explicit long-range electrostatics. PET-MAD's energies favour large dipoles more than r²SCAN's do, so it probably exaggerates differences between layers. The slab's free faces can set its gap. The melt's height is fixed by an assumed volume for each oxide, which the added thickness mostly repeats.", "note": "This is one small glass. Its step scatters from glass to glass by 0.6 to 1.2 V, depending on the layer, so only the mean of many is a prediction. A state's shares are as the DFT code divides it among the atoms, and another division would give other shares.", "zero_of_the_shifts": "The blank only adds HfO₂ to HfO₂, which should shift nothing, yet its vacuum step lies 0.26 ± 0.05 V from that of the stack with no layer, for an unknown cause. So the zero of these shifts is unsure by about that much, and those from the blank were mostly more negative than the measured ones.", "threshold_shift_of_all_cells_V": {"mean": -1.18, "standard_error": 0.075, "cells": 127, "mean_from_the_stack_with_no_layer": -0.92}, "r2SCAN": {"vacuum_step_hafnia_less_silica_eV": 0.069, "slab_gap_eV": 3.479, "highest_filled_state_shares": {"O": 0.94, "Si": 0.0, "Hf": 0.04, "Nb": 0.0, "Ba": 0.02}, "lowest_empty_state_shares": {"O": 0.69, "Si": 0.18, "Hf": 0.03, "Nb": 0.03, "Ba": 0.06}, "threshold_shift_V": -1.845, "largest_force_left_eV_per_angstrom": 0.07, "dopants": {"Ba": {"effective_coordination_number": 5.09, "oxygen_bond_angstrom": 2.68, "share_of_its_oxygens_on_Si": 0.46, "share_of_its_oxygens_on_Hf": 0.5}, "Nb": {"effective_coordination_number": 4.35, "oxygen_bond_angstrom": 1.901, "share_of_its_oxygens_on_Si": 0.2, "share_of_its_oxygens_on_Hf": 0.5}}, "Si_O_Si_bridges": 44, "oxygens_on_one_Si": 9, "O_O_bonds": 0}, "structure_from_the_learned_potentials": {"cell_angstrom": [10.5, 10.5, 30.0], "elements": "O O Si O Si Si Si O O O O Si O O O O O O O Si O Si O Si O Si Si O O Si O Si O O O O O Si O O Si O Si Si O O Si O O O O Si Si O O O Si O Si O O O O O O O O Si O Si Si O O O O O Hf O O Hf Hf Hf O O Hf O O O O O Hf O O Hf Hf Hf Hf O O O O O Hf O Hf O O O Hf O O O O O O O Hf Hf Hf Hf Hf O Hf Hf O O O O O O Hf O O Hf O O O Hf O O Hf O O O O Nb O Ba O O Ba Ba Ba Ba O O Nb O O Ba O O O", "tags": "1010111001001001011010101001001001000011101110100000010011100111011000101121211111112112222112121211112112212112222211111121211111112111122111111111111111111111111", "positions_angstrom": [[3.38, 1.409, 10.1], [4.858, 1.587, 7.651], [5.29, 7.231, 9.522], [4.294, 5.002, 6.729], [0.213, 1.76, 12.975], [3.086, 2.272, 11.516], [8.743, 6.789, 13.99], [9.667, 4.363, 6.133], [8.791, 8.791, 8.277], [1.546, 1.827, 11.929], [9.619, 6.216, 7.797], [8.195, 3.984, 6.754], [4.644, 6.27, 10.759], [8.882, 0.385, 5.182], [7.023, 5.058, 6.398], [10.17, 3.313, 12.999], [2.601, 3.229, 5.917], [4.048, 1.91, 12.744], [8.018, 2.444, 10.666], [2.325, 1.642, 6.018], [7.211, 6.354, 14.339], [7.65, 1.052, 6.028], [0.28, 1.138, 14.407], [9.894, 7.629, 8.533], [4.118, 9.811, 12.843], [5.708, 5.776, 6.986], [1.197, 8.036, 6.257], [8.647, 5.014, 10.61], [0.794, 8.129, 7.855], [0.125, 5.529, 6.703], [6.432, 8.443, 12.526], [8.999, 10.402, 8.282], [2.305, 1.253, 7.621], [5.426, 4.885, 12.647], [0.942, 1.291, 5.276], [7.701, 0.554, 7.58], [5.988, 5.991, 8.573], [3.509, 1.893, 8.528], [4.889, 8.841, 10.331], [6.875, 7.733, 10.015], [4.912, 4.681, 11.122], [0.524, 9.231, 5.405], [6.396, 8.96, 11.001], [4.649, 0.652, 13.631], [1.613, 4.582, 14.379], [8.339, 3.732, 8.351], [0.378, 4.755, 13.435], [3.242, 3.494, 8.538], [4.696, 9.592, 7.094], [5.389, 7.23, 6.324], [7.774, 2.646, 5.975], [4.857, 0.524, 6.393], [4.173, 8.086, 7.002], [6.15, 4.022, 10.26], [3.883, 7.493, 8.495], [3.593, 0.827, 5.409], [7.753, 3.862, 9.882], [3.85, 0.315, 15.035], [9.613, 6.186, 11.219], [1.544, 5.079, 7.363], [6.196, 0.616, 5.494], [7.211, 10.384, 10.965], [3.534, 3.805, 11.149], [10.134, 7.28, 10.11], [0.556, 6.672, 5.636], [9.422, 0.419, 9.736], [8.778, 6.97, 12.348], [10.387, 0.167, 5.762], [2.803, 8.039, 6.141], [2.924, 4.26, 7.132], [8.47, 0.915, 10.935], [10.269, 0.291, 7.372], [2.618, 2.808, 22.015], [8.616, 1.033, 21.958], [6.194, 4.458, 22.994], [10.039, 9.636, 19.28], [1.919, 6.204, 23.971], [5.159, 6.262, 21.523], [6.144, 4.12, 15.696], [1.399, 6.129, 19.897], [5.67, 6.798, 13.274], [5.286, 2.736, 19.545], [5.083, 2.697, 21.668], [8.551, 7.866, 22.007], [9.604, 0.956, 23.749], [7.358, 2.868, 20.344], [2.575, 8.682, 16.282], [6.192, 0.958, 23.001], [8.39, 2.706, 24.096], [3.249, 7.956, 23.932], [7.082, 6.21, 22.376], [4.213, 7.351, 14.398], [1.864, 6.994, 18.152], [1.919, 9.702, 23.975], [4.085, 7.943, 22.025], [7.083, 2.707, 22.376], [1.457, 2.886, 20.145], [8.388, 6.2, 24.091], [0.397, 4.511, 20.84], [9.862, 6.179, 19.13], [7.691, 9.672, 20.475], [0.416, 7.81, 20.697], [9.606, 4.456, 23.736], [2.967, 7.872, 20.25], [3.573, 0.941, 17.654], [3.245, 0.954, 23.922], [0.168, 2.698, 23.033], [7.87, 0.785, 18.296], [7.083, 9.708, 22.379], [8.546, 4.455, 21.992], [2.658, 6.08, 22.065], [8.388, 9.702, 24.102], [0.167, 6.203, 23.035], [0.166, 9.702, 23.044], [6.192, 7.958, 23.003], [0.879, 4.451, 24.809], [4.175, 4.509, 22.154], [4.23, 0.9, 22.11], [6.466, 9.784, 18.739], [9.0, 4.411, 19.852], [3.588, 8.188, 18.213], [6.105, 4.316, 18.476], [9.604, 7.956, 23.745], [8.914, 7.884, 19.921], [3.247, 4.458, 23.921], [5.391, 8.113, 19.493], [1.762, 4.33, 18.752], [2.614, 9.808, 22.043], [8.152, 2.299, 15.75], [7.479, 6.138, 20.276], [5.53, 6.02, 19.373], [5.064, 9.655, 21.805], [0.879, 0.956, 24.818], [9.109, 0.864, 19.886], [1.719, 8.732, 13.473], [9.985, 2.639, 19.325], [4.511, 6.466, 17.728], [1.918, 2.703, 23.969], [0.878, 7.95, 24.816], [5.342, 2.106, 17.523], [1.392, 9.552, 20.314], [3.27, 2.043, 19.403], [8.485, 4.105, 17.794], [0.749, 0.94, 20.607], [2.411, 2.093, 16.718], [7.017, 3.186, 16.971], [9.629, 5.438, 14.297], [3.444, 4.555, 16.408], [6.199, 0.956, 13.802], [5.426, 0.719, 19.886], [8.221, 10.392, 14.869], [0.031, 8.096, 16.932], [0.114, 3.05, 16.456], [7.331, 3.35, 13.546], [0.423, 5.571, 11.982], [4.214, 4.532, 20.078], [3.132, 8.964, 14.542], [7.919, 8.353, 18.227], [9.407, 0.937, 12.257], [2.418, 9.131, 10.983], [9.204, 8.059, 14.777], [2.427, 9.976, 18.653], [4.87, 9.722, 17.452]]}, "structure_after_r2SCAN": {"cell_angstrom": [10.5, 10.5, 30.0], "elements": "O O Si O Si Si Si O O O O Si O O O O O O O Si O Si O Si O Si Si O O Si O Si O O O O O Si O O Si O Si Si O O Si O O O O Si Si O O O Si O Si O O O O O O O O Si O Si Si O O O O O Hf O O Hf Hf Hf O O Hf O O O O O Hf O O Hf Hf Hf Hf O O O O O Hf O Hf O O O Hf O O O O O O O Hf Hf Hf Hf Hf O Hf Hf O O O O O O Hf O O Hf O O O Hf O O Hf O O O O Nb O Ba O O Ba Ba Ba Ba O O Nb O O Ba O O O", "tags": "1010111001001001011010101001001001000011101110100000010011100111011000101121211111112112222112121211112112212112222211111121211111112111122111111111111111111111111", "positions_angstrom": [[3.425, 1.409, 10.086], [4.858, 1.587, 7.651], [5.313, 7.24, 9.525], [4.294, 5.002, 6.729], [0.28, 1.716, 12.954], [3.135, 2.281, 11.504], [8.824, 6.79, 13.974], [9.667, 4.363, 6.133], [8.791, 8.791, 8.277], [1.606, 1.803, 11.898], [9.619, 6.216, 7.797], [8.195, 3.984, 6.754], [4.72, 6.273, 10.789], [8.882, 0.385, 5.182], [7.023, 5.058, 6.398], [10.249, 3.269, 12.997], [2.601, 3.229, 5.917], [4.132, 1.937, 12.699], [8.06, 2.445, 10.659], [2.325, 1.642, 6.018], [7.278, 6.395, 14.293], [7.65, 1.052, 6.028], [0.406, 1.054, 14.364], [9.894, 7.629, 8.533], [4.223, 9.846, 12.697], [5.708, 5.776, 6.986], [1.197, 8.036, 6.257], [8.673, 5.011, 10.612], [0.794, 8.129, 7.855], [0.125, 5.529, 6.703], [6.503, 8.445, 12.48], [8.999, 10.402, 8.282], [2.305, 1.253, 7.621], [5.484, 4.832, 12.646], [0.942, 1.291, 5.276], [7.701, 0.554, 7.58], [5.988, 5.991, 8.573], [3.509, 1.893, 8.528], [4.93, 8.835, 10.282], [6.909, 7.728, 9.981], [4.955, 4.665, 11.131], [0.524, 9.231, 5.405], [6.438, 8.964, 10.964], [4.814, 0.653, 13.486], [1.688, 4.553, 14.351], [8.339, 3.732, 8.351], [0.441, 4.721, 13.419], [3.242, 3.494, 8.538], [4.696, 9.592, 7.094], [5.389, 7.23, 6.324], [7.774, 2.646, 5.975], [4.857, 0.524, 6.393], [4.173, 8.086, 7.002], [6.174, 4.014, 10.234], [3.883, 7.493, 8.495], [3.593, 0.827, 5.409], [7.779, 3.859, 9.892], [4.124, 0.307, 14.937], [9.669, 6.168, 11.215], [1.544, 5.079, 7.363], [6.196, 0.616, 5.494], [7.241, 10.388, 10.879], [3.558, 3.819, 11.119], [10.164, 7.264, 10.094], [0.556, 6.672, 5.636], [9.45, 0.433, 9.718], [8.861, 6.987, 12.332], [10.387, 0.167, 5.762], [2.803, 8.039, 6.141], [2.924, 4.26, 7.132], [8.501, 0.914, 10.934], [10.269, 0.291, 7.372], [2.898, 2.754, 21.967], [8.898, 0.955, 21.909], [6.476, 4.398, 22.942], [10.311, 9.587, 19.225], [2.201, 6.145, 23.919], [5.442, 6.209, 21.476], [6.379, 4.174, 15.69], [1.669, 6.079, 19.827], [5.748, 6.777, 13.193], [5.58, 2.698, 19.515], [5.37, 2.632, 21.616], [8.822, 7.827, 21.952], [9.886, 0.896, 23.697], [7.662, 2.718, 20.285], [2.808, 8.704, 16.241], [6.475, 0.898, 22.949], [8.672, 2.646, 24.043], [3.531, 7.896, 23.88], [7.364, 6.151, 22.324], [4.312, 7.379, 14.287], [2.121, 6.948, 18.062], [2.202, 9.642, 23.922], [4.37, 7.894, 21.973], [7.365, 2.647, 22.324], [1.724, 2.826, 20.118], [8.67, 6.14, 24.039], [0.669, 4.466, 20.794], [10.14, 6.13, 19.074], [7.943, 9.631, 20.406], [0.678, 7.759, 20.657], [9.888, 4.396, 23.684], [3.229, 7.775, 20.182], [3.877, 0.876, 17.709], [3.527, 0.894, 23.87], [0.45, 2.638, 22.98], [8.157, 0.691, 18.194], [7.365, 9.648, 22.327], [8.818, 4.385, 21.921], [2.946, 6.024, 22.019], [8.67, 9.642, 24.05], [0.449, 6.144, 22.983], [0.449, 9.642, 22.992], [6.474, 7.898, 22.951], [1.162, 4.391, 24.756], [4.454, 4.455, 22.113], [4.511, 0.839, 22.074], [6.738, 9.696, 18.67], [9.29, 4.367, 19.785], [3.848, 8.119, 18.156], [6.455, 4.278, 18.507], [9.887, 7.896, 23.692], [9.191, 7.832, 19.876], [3.529, 4.398, 23.868], [5.645, 8.068, 19.442], [2.032, 4.29, 18.713], [2.904, 9.737, 21.99], [8.307, 2.264, 15.664], [7.764, 6.096, 20.228], [5.805, 5.978, 19.336], [5.358, 9.608, 21.725], [1.161, 0.896, 24.766], [9.358, 0.823, 19.824], [1.842, 8.818, 13.47], [10.268, 2.586, 19.261], [4.784, 6.395, 17.681], [2.2, 2.643, 23.917], [1.16, 7.891, 24.764], [5.591, 2.14, 17.467], [1.653, 9.498, 20.29], [3.537, 2.023, 19.404], [8.789, 4.055, 17.711], [1.004, 0.884, 20.572], [2.651, 1.946, 16.752], [7.259, 3.209, 16.926], [9.676, 5.409, 14.243], [3.621, 4.472, 16.463], [6.374, 0.956, 13.565], [5.626, 0.653, 19.718], [8.21, 10.337, 14.949], [0.265, 8.078, 16.864], [0.337, 2.861, 16.428], [7.476, 3.363, 13.52], [0.474, 5.519, 11.949], [4.503, 4.483, 20.027], [3.292, 9.021, 14.502], [8.183, 8.266, 18.17], [9.462, 0.922, 12.233], [2.449, 9.182, 10.997], [9.327, 8.05, 14.757], [2.729, 9.908, 18.657], [5.152, 9.658, 17.362]]}, "run_times": ["melt and quench of 2 cells with the learned potential PET-MAD, 64 runs (163 atoms): 2,901 to 10,385 s each on 4 vCPUs (AMD EPYC, Intel Xeon).", "r²SCAN relaxation, 127 runs (163 atoms): 127 to 1,508 s each on 16 vCPUs (AMD EPYC, Intel Xeon).", "HSE06 single point, 4 runs (163 atoms): 476 to 915 s each on 16 vCPUs (AMD EPYC, Intel Xeon)."]}